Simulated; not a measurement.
{"material": "amorphous Sb₃₁Ge₁₁S₃₃Se₂₅", "family": "selector and phase-change alloys", "design": {"base": "S", "second": "Sb", "second_percent": 31, "third": "Ge", "third_percent": 11, "fourth": "Se", "fourth_percent": 25}, "nominal_atomic_percent": {"Ge": 11.0, "S": 33.0, "Sb": 31.0, "Se": 25.0}, "method": "One cell of this glass, which learned potentials quenched from the melt and DFT then relaxed. One cell's values scatter about the glass's. The melts were cooled under a load, which was chosen to bring six trial glasses near their measured densities. So fast a quench leaves more disorder than a real glass has, and the composition may really crystallise or unmix. VASP then calculated the cells in r²SCAN+rVV10 at one k-point, without spin. A cell counts as relaxed if no force is over 0.15 eV/Å. A learned potential proposes how the ions follow a strain or a field, and directions in which it slides are pinned. That can leave one cell's modulus a fifth too high. The moduli are Voigt's averages, an upper bound. Neighbours are counted within 0.4 Å of the sum of their covalent radii but not across four-membered rings, and their means are over the atoms. The mean bond length averages each kind of bond's median. The formation energy is from the elements' crystals and molecules, whose runs had their own cutoff and k-meshes, with no correction. The electrons' responses are plain r²SCAN's. The spectrum is of independent electrons on a finer mesh, with the empty bands raised by HSE06's shift. Tauc's line is fitted where α is 100,000 to 400,000 per cm. The index is at 1550 nm, from that spectrum alone. The index leaves out the defects' absorption, below the Tauc gap or under 0.25 eV in r²SCAN. A nearly gapless cell's index can be a fifth from the others'.", "check_against_measurements": {"summary": "Against measurements on chalcogenide films and glasses, this method's mean error, and its root-mean-square error in a change, were: density 3% low and 4% (32 cases, and 1 with no value); Young's modulus 14% low and 20% (32 cases); index 7% high and 11% (18 cases); dielectric constant κ 4% high and 24% (8 cases, and 2 with no value); Tauc gap 22% low and 29% (27 cases). Over amorphous materials of all sorts, they were 1% high and 2% for 50 bond lengths, and 1% high and 13% for 53 coordination numbers. Between like materials the Tauc gap did no better than predicting no change. There were too few cases to judge dielectric constant κ. No formation energy or thermal conductivity was compared.", "properties": {"density": {"bar": "met", "least_change_taken_as_resolved": "10%"}, "Young's modulus": {"bar": "missed, with an error in a change of 20%, against a bar of 13% and 44% for predicting no change", "least_change_taken_as_resolved": "22%"}, "refractive index": {"bar": "missed, with an error in a change of 11%, against a bar of 3.5% and 22% for predicting no change", "least_change_taken_as_resolved": "13%"}, "mean bond length": {"bar": "missed, with an error in a change of 2.7% among films, against a bar of 2% and 22% for predicting no change", "least_change_taken_as_resolved": "4%"}, "mean coordination number": {"bar": "missed, with an error in a change of 13% (15% among films), against a bar of 10% and 69% for predicting no change", "least_change_taken_as_resolved": "17%"}}, "failed": {"Tauc gap, between like materials": "an error in a change of 29%, against a bar of 9% and 24% for predicting no change"}}, "atoms_in_the_cell": {"Ge": 11, "S": 32, "Sb": 30, "Se": 24}, "density_g_per_cm3": 4.396, "youngs_modulus_gpa": 20.748, "mean_coordination": 2.639, "mean_bond_length_angstrom": 2.508, "formation_energy_ev_per_atom": -0.19, "static_dielectric_constant": 17.956, "refractive_index": 2.951, "tauc_gap_ev": 1.605, "bulk_modulus_gpa": 16.399, "shear_modulus_gpa": 8.047, "electronic_dielectric_constant": 8.383, "hse06_gap_between_levels_at_gamma_ev": 1.092, "failures": [], "structure_from_the_learned_potential": {"cubic_cell_side_angstrom": 14.049, "positions_angstrom": {"Ge": [[10.624, 5.292, 8.414], [9.117, 2.996, 6.017], [5.78, 8.905, 5.309], [5.686, 8.15, 8.358], [10.161, 5.288, 13.628], [2.321, 10.397, 13.125], [13.126, 4.468, 1.135], [2.434, 4.38, 2.214], [6.923, 11.393, 7.734], [6.722, 3.51, 12.585], [1.528, 12.142, 4.537]], "S": [[6.812, 8.851, 10.126], [8.788, 4.17, 7.87], [10.395, 9.559, 11.041], [1.464, 3.542, 0.355], [6.289, 12.407, 5.592], [8.486, 0.99, 6.717], [0.498, 3.083, 5.893], [11.102, 3.023, 4.989], [12.393, 3.948, 8.594], [4.341, 5.327, 1.629], [11.047, 7.144, 7.272], [6.279, 9.769, 13.518], [3.256, 13.37, 3.881], [13.808, 10.019, 9.139], [2.703, 2.377, 3.137], [7.444, 4.326, 0.52], [10.691, 5.254, 1.945], [13.853, 13.507, 8.472], [8.809, 11.758, 0.674], [1.773, 11.427, 6.599], [3.055, 3.441, 8.818], [13.7, 13.346, 4.376], [14.025, 0.717, 12.916], [2.895, 0.363, 10.853], [1.742, 10.527, 3.058], [5.933, 1.937, 9.672], [12.654, 2.175, 1.838], [5.946, 5.222, 11.341], [5.741, 12.619, 9.321], [11.739, 7.208, 13.3], [9.027, 13.942, 3.458], [10.879, 8.83, 2.317]], "Sb": [[7.906, 11.422, 12.44], [9.497, 7.717, 4.001], [5.261, 4.647, 8.983], [4.179, 0.467, 8.758], [11.538, 0.411, 8.104], [2.606, 6.668, 5.41], [13.465, 9.371, 2.826], [4.019, 11.705, 2.222], [7.702, 0.403, 10.414], [9.881, 3.037, 2.791], [12.414, 6.304, 5.353], [7.953, 7.835, 13.926], [13.396, 11.336, 7.118], [7.022, 0.605, 4.662], [8.12, 0.057, 1.061], [11.981, 11.783, 3.382], [2.89, 4.43, 12.534], [11.069, 12.291, 11.049], [2.877, 2.538, 5.632], [11.772, 1.501, 13.563], [13.97, 11.993, 10.605], [11.867, 7.635, 10.764], [7.249, 10.712, 3.934], [5.556, 3.184, 1.69], [4.905, 8.403, 11.718], [0.16, 5.054, 7.31], [0.723, 7.452, 13.836], [0.474, 0.139, 1.234], [10.499, 9.396, 13.798], [1.629, 2.509, 10.667]], "Se": [[6.915, 7.178, 6.58], [1.108, 6.003, 3.303], [6.435, 13.533, 12.589], [12.478, 12.611, 0.932], [8.658, 2.519, 11.717], [4.836, 2.232, 13.362], [2.764, 12.578, 0.032], [13.712, 8.606, 5.354], [3.451, 10.461, 11.054], [12.228, 4.0, 12.819], [1.126, 6.337, 11.584], [11.275, 1.011, 10.573], [4.745, 10.047, 7.24], [4.303, 4.689, 5.598], [3.815, 6.916, 9.078], [14.041, 9.906, 12.986], [7.774, 3.869, 4.243], [7.367, 7.79, 2.414], [3.126, 8.57, 0.355], [4.114, 8.076, 3.882], [9.293, 9.988, 5.333], [5.733, 13.892, 2.039], [10.439, 12.131, 8.53], [9.81, 6.064, 10.48]]}}, "structure_relaxed_by_dft": {"cubic_cell_side_angstrom": 14.069, "positions_angstrom": {"Ge": [[10.703, 5.194, 8.427], [9.287, 2.851, 5.936], [6.007, 8.856, 5.175], [6.236, 7.766, 8.597], [10.225, 5.226, 13.663], [2.058, 10.255, 13.127], [13.435, 4.807, 1.193], [2.571, 4.457, 2.394], [6.986, 11.46, 7.694], [6.711, 3.442, 12.612], [1.539, 12.138, 4.544]], "S": [[6.669, 9.07, 10.481], [9.037, 3.785, 7.946], [10.302, 9.695, 10.85], [1.485, 3.667, 0.539], [6.338, 12.347, 5.497], [8.624, 0.804, 6.479], [0.619, 3.081, 5.939], [11.279, 2.941, 4.92], [12.635, 4.084, 8.778], [4.497, 5.341, 1.775], [10.984, 6.942, 7.102], [6.214, 9.853, 13.718], [3.277, 13.291, 3.793], [13.833, 10.191, 9.143], [2.844, 2.433, 3.278], [7.54, 4.229, 0.503], [10.702, 5.433, 1.931], [13.986, 13.772, 8.243], [8.875, 11.953, 0.379], [1.85, 11.396, 6.584], [2.913, 3.507, 8.963], [13.772, 13.438, 4.395], [0.064, 0.63, 13.067], [2.991, 0.391, 10.982], [1.537, 10.566, 2.984], [5.928, 1.908, 9.444], [12.804, 1.892, 1.983], [5.936, 5.208, 11.472], [5.531, 12.545, 9.23], [11.556, 7.289, 13.295], [9.004, 0.039, 3.152], [10.581, 9.343, 2.336]], "Sb": [[7.702, 11.336, 12.325], [9.325, 7.597, 4.155], [5.119, 4.763, 9.118], [4.059, 0.424, 8.76], [11.693, 0.66, 8.142], [2.689, 7.024, 5.472], [13.234, 9.407, 2.855], [3.851, 11.537, 2.116], [7.543, 0.307, 10.353], [10.086, 3.118, 2.701], [12.496, 6.127, 5.285], [7.867, 7.975, 13.935], [13.473, 11.576, 7.174], [7.042, 0.546, 4.51], [7.917, 0.115, 0.782], [11.942, 11.917, 3.525], [2.792, 4.544, 12.637], [11.063, 12.411, 10.991], [3.026, 2.703, 5.773], [11.948, 1.528, 13.757], [13.981, 12.017, 10.8], [11.773, 7.824, 10.74], [7.456, 10.726, 3.897], [5.657, 3.152, 1.762], [4.709, 8.328, 11.749], [0.27, 5.093, 7.296], [0.281, 7.315, 14.048], [0.41, 0.006, 1.449], [10.425, 9.526, 13.952], [1.618, 2.46, 10.845]], "Se": [[7.234, 6.915, 5.691], [1.209, 6.072, 3.501], [6.206, 13.469, 12.475], [12.492, 12.439, 1.023], [8.578, 2.382, 11.66], [4.824, 2.222, 13.496], [2.67, 12.439, 14.03], [13.526, 8.545, 5.337], [3.257, 10.356, 11.081], [12.443, 4.057, 13.04], [0.99, 6.28, 11.768], [11.374, 1.094, 10.647], [5.148, 9.681, 7.27], [4.32, 4.946, 5.774], [3.84, 7.057, 9.314], [13.792, 10.101, 12.658], [8.009, 3.874, 4.197], [7.374, 7.678, 2.371], [2.771, 8.495, 0.464], [4.137, 8.33, 3.817], [9.363, 9.942, 5.458], [5.714, 13.7, 2.011], [10.611, 12.338, 8.427], [9.806, 6.089, 10.4]]}}, "run_times": ["melt and quench on a learned NEP in LAMMPS, and an anneal on PET-MAD-S 1.6, 6 runs (97 to 103 atoms): 733 to 1,381 s each on 4 vCPUs (AMD EPYC, Intel Xeon).", "r²SCAN+rVV10 relaxation in VASP, 6 runs (97 to 103 atoms): 1,044 to 3,124 s each on 16 vCPUs (AMD EPYC, Intel Xeon).", "r²SCAN response to a field in VASP, 4 runs (97 to 103 atoms): 1,404 to 3,698 s each on 16 vCPUs (AMD EPYC, Intel Xeon).", "r²SCAN+rVV10 force constants in VASP, 3 runs (97 to 103 atoms): 685 to 744 s each on 16 vCPUs (AMD EPYC).", "r²SCAN+rVV10 elastic constants in VASP, 5 runs (97 to 103 atoms): 622 to 1,628 s each on 16 vCPUs (AMD EPYC, Intel Xeon).", "HSE06 levels in VASP, 4 runs (97 to 103 atoms): 142 to 259 s each on 16 vCPUs (AMD EPYC, Intel Xeon).", "r²SCAN optical spectrum in VASP, 4 runs (97 to 103 atoms): 643 to 1,464 s each on 16 vCPUs (AMD EPYC).", "r²SCAN+rVV10 elastic constants in VASP, with no result: 217 s on 16 vCPUs (AMD EPYC)."]}